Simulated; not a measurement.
{"formula": "BaIr2Ga2B", "space_group": "P4/mmm", "property": "electric field gradients and quadrupole couplings", "method": {"name": "r²SCAN", "program": "dft", "known_error": "These runs use's own PAW data, which differ from the ground state's."}, "notes": ["The gradients are for atoms at rest. Vzz is the tensor's principal value of largest size. A coupling is the size of eQVzz/h, for the isotope's tabulated quadrupole moment Q (Stone, IAEA, INDC(NDS)-0833, 2021).", "Spin–orbit coupling is left out, which can move the gradients at and beside Ir. In our tests it moved some heavy elements' by next to nothing, and Bi's in Bi₂Se₃ by over half."], "caution": "Some of these results are doubtful; see the notes after them.", "structure": {"cell": {"a": 4.175, "c": 6.298}, "sites": [["Ba", "1a", 0, 0, 0], ["Ir", "2e", 0, 0.5, 0.5], ["Ga", "2h", 0.5, 0.5, 0.2479], ["B", "1b", 0, 0, 0.5]], "relaxed_in": "r²SCAN", "starting_structure": "a calculated one from the Alexandria database"}, "values": {"sites": {"Ba": {"Vzz_1e21_V_per_m2": -8.14, "asymmetry": 0.0, "isotope": "137Ba", "quadrupole_coupling_size_MHz": 46.5, "highest_NQR_line_MHz": 23.2}, "Ir": {"Vzz_1e21_V_per_m2": 20.8, "asymmetry": 0.16, "Vzz_axis": "at right angles to c", "isotope": "191Ir", "quadrupole_coupling_size_MHz": 410, "highest_NQR_line_MHz": 206}, "Ga": {"Vzz_1e21_V_per_m2": -0.45, "asymmetry": 0.0, "isotope": "69Ga", "quadrupole_coupling_size_MHz": 1.86, "highest_NQR_line_MHz": 0.93}, "B": {"Vzz_1e21_V_per_m2": 2.17, "asymmetry": 0.0, "isotope": "11B", "quadrupole_coupling_size_MHz": 2.13, "highest_NQR_line_MHz": 1.07}}}, "ground_state": {"method": "r²SCAN", "program": "dft", "energy_above_hull_meV_per_atom": 82, "magnetic_order": "none"}, "notes_on_the_results": {"notes": ["By Löwdin's projections in the DFT code, Ir's d orbitals hold 7.92 electrons, and dxy + dx²−y² − (dxz + dyz)/2 − dz² is +0.03, with z along the axis of Vzz. These counts move charge from anions to cations, so they compare only between sites with like neighbours, and to about 0.03 electron. A positive imbalance makes Vzz more positive, but uneven p orbitals, which aren't counted, often outweigh it.", "The gradient at Ir is less sure than the known error says.", "At Ba, Ga and B, a coarser mesh of k-points may change the gradient by up to a quarter, or by 0.04 × 10²¹ V/m² where it is small."]}, "run_times": {"this_property": ["r²SCAN single point with electric field gradients (6 atoms, 3,528 k-points): 44 s on 4 vCPUs (Intel Xeon).", "r²SCAN single point with electric field gradients on a coarser k-mesh as a check (6 atoms, 1,690 k-points): 27 s on 4 vCPUs (Intel Xeon).", "r²SCAN single point (6 atoms, 810 k-points): 27 s on 4 vCPUs (Intel Xeon).", "Together these used 6.5 vCPU-minutes."]}}